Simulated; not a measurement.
{"formula": "CaSnIrO6", "space_group": "P-31c", "property": "magnetocrystalline anisotropy and orbital moments", "method": {"name": "r²SCAN with spin–orbit coupling, in the projected form, by second variation", "program": "dft", "known_error": "Our tests hardly cover such a crystal, and so don't give its error. r²SCAN has no unique form for spins that can tilt. On 60 random magnets with small cells, in the DFT code but with older PAW data and coarser k-meshes, the spin–orbit part in its multicollinear form, which we trust less, differed from the projected form's by a median of 21%, and had the other sign for 6. In the projected form, second variation came within 10% of self-consistent runs for 56 of the 58 of those that had both."}, "notes": ["These values belong to the calculated collinear order, which may well not be the real one, and another order would have others.", "With so heavy an element, second variation can be a third off a self-consistent result.", "With 4d and 5d ions we have set three insulators against measurements, whose sizes are uncertain by a factor of two or three. For SrRu₂O₆ and NaOsO₃ r²SCAN gave the measured easy axis, but a smaller size, by up to about five times, or fifteen with canting left out. For (NH₄)₂ReF₆, with rubidium standing in for its ammonium, it gave about twice the size that a powder's susceptibility suggests, and the other sign.", "The anisotropy is for 0 K, and includes the dipolar energy. We haven't tested the orbital moments against measurements.", "The remaining notes are on the crystal's structure and ground state.", "The magnetic orders were compared without spin–orbit coupling, which is strong on Ir, and can change which is lowest.", "r²SCAN can choose the wrong magnetic order, or give one to a crystal that really has none."], "caution": "The crystal's structure or ground state is in some doubt; see the notes after the results.", "values": {"anisotropy_constant_MJ_per_m3": 11.3, "anisotropy_energy_meV_per_magnetic_atom": 8.4, "easy_axis": "[0.31 0 1]", "direction_is_clear_of_the_known_error": null, "orbital_moments_μB": {"spins along [0.31 0 1]": {"Ir": -0.027, "O": 0.011}, "spins along [120]": {"Ir": -0.006, "O": 0.011}}}, "structure": {"cell": {"a": 5.291, "c": 9.866}, "sites": [["Ca", "2b", 0, 0, 0], ["Sn", "2c", "1/3", "2/3", 0.25], ["Ir", "2d", "2/3", "1/3", 0.25], ["O", "12i", 0.0196, 0.3752, 0.6412]], "relaxed_in": "r²SCAN", "starting_structure": "a calculated one from the Alexandria database"}, "ground_state": {"method": "r²SCAN", "program": "dft", "energy_above_hull_meV_per_atom": 42, "magnetic_order": "antiferromagnetic", "kind_of_order_is_decided_in_this_method": null}, "notes_on_the_results": {"notes": ["In the calculated order, spins are opposed in 2/3 of the Ir–Ir pairs at 5.29 Å and in 2/3 at 5.80 Å. The real crystal's pattern can be another.", "These values may be far off, even in sign, since it is an insulator whose Ir has a d orbital of the minority spin that is 52% full.", "Spin–orbit coupling is added to the collinear state by second variation. In r²SCAN the spin moments within atomic spheres are Ir ±1.11, O ±0.16 μB. Without spin–orbit coupling, and on a rough k-mesh, the gap is about 0.7 eV.", "The easiest direction comes out as [0.31 0 1]. Spins along [120] cost 8.43 meV per magnetic atom more, and along [1 0 −0.09], the hardest, 8.64. The barrier between the first two is K = 11.29 MJ/m³, to within about 0.06 from the k-points and their smearing. The order has less symmetry than the crystal, and this is for the domain whose spins are reversed by the shortest step along [110] and kept by that along a.", "In meV per magnetic atom, the energy along [120] less that along [0.31 0 1] is made of +8.42 from spin–orbit coupling in second variation and +0.01 from the dipolar fields between the atoms (without a sample's shape). Half the change in each element's spin–orbit energy is Ca −0.02, Sn +0.29, Ir +7.20, O +0.17. That splits what two elements cause together equally between them, and would add up to the first part if second order were exact.", "Orbital moments are means over a site's atoms, projected on orthogonalised (Löwdin) atomic orbitals, in second variation, and positive where parallel to the atom's spin.", "The dipolar part is summed over the spin density of the run without spin–orbit coupling. It leaves out each atom's field on itself, taking an atom to be all the points that lie nearest to it.", "In its projected form, r²SCAN sees the spin density only along the direction that is being tested, so a tilt of the spins away from that direction has no exchange field.", "The finest k-mesh has 360 points, with a smearing of 0.05 eV. The directions are compared by their free energies at that smearing. The PAW data and the cutoff, of 627 eV, are the defaults of the DFT code.", "The remaining notes are on the crystal's structure and ground state.", "The magnetic order is undecided, since the states that were compared may fill their orbitals differently.", "Without a U, the gap in r²SCAN of a compound with moments on an open d shell can be several times too narrow.", "Whether the kind of magnetic order is decided isn't given."]}, "run_times": {"this_property": ["r²SCAN single point (36 atoms, 45 k-points, spin-polarised): 58 s on 8 vCPUs (Intel Xeon).", "NumPy and SciPy, dipolar sum over the spin density: 38 s on 8 vCPUs (Intel Xeon).", "r²SCAN single point with force-theorem magnetic anisotropy, continued from the converged state (36 atoms, 45 k-points, 360-point k-mesh for the non-self-consistent bands, spin-polarised): 14 min on 8 vCPUs (Intel Xeon).", "Together these used 2.1 vCPU-hours."]}}